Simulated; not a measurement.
{"formula": "V2C", "space_group": "P-3m1", "property": "vacancy", "of": {"defect": "V vacancy", "charge": 0}, "method": {"name": "r²SCAN supercell, relaxed in a fixed cell", "program": "dft", "known_error": "In 25 pure metals the vacancy's energy was 0.3 eV from the measured one on average and up to 1.1 eV off; no alloy or metallic compound was checked, and of magnetic compounds only two oxides, whose O vacancies were 0.3 and 0.9 eV too high."}, "notes": ["It is in a supercell of 72 atoms that repeats every 10.0 Å.", "In the compound the chemical potential of V is at most its element's, and wherever it is lower, the vacancy costs less by as much.", "The remaining notes are on the crystal's structure and ground state.", "A real form can lie above another if it is made at high pressure or temperature. DFT can also misrank two forms, as r²SCAN puts rutile above anatase, and hcp Co above bcc."], "caution": "The crystal's structure or ground state is in some doubt; see the notes after the results.", "structure": {"cell": {"a": 2.877, "c": 4.502}, "sites": [["V", "2d", "1/3", "2/3", 0.2543], ["C", "1a", 0, 0, 0]], "relaxed_in": "r²SCAN", "starting_structure": "a calculated one from the Materials Project"}, "values": {"formation_energy_with_its_atom_put_in_its_element_eV": 4.95, "the_same_with_no_atom_moved_eV": 5.18, "element_as": "bcc V (space group Im-3m)", "change_of_net_moment_muB": 0.0}, "ground_state": {"method": "r²SCAN", "program": "dft", "energy_above_hull_meV_per_atom": 12, "magnetic_order": "none"}, "notes_on_the_results": {"notes": ["Relaxing moves the nearest atoms: 3 C by 0.02 Å outwards on average.", "A learned potential (PET-OMat) gave DFT its first guess, and found no other low minimum by pushing the atoms around this vacancy.", "The remaining notes are on the crystal's structure and ground state.", "The crystal lies 12 meV per atom above another structure of this formula, one built by analogy with a form of Nb₂C, in space group Pnma."]}, "run_times": {"this_property": ["The learned potential PET-OMat, relaxations of a supercell with a vacancy (71 atoms, 1 defect position): 28 s on 16 vCPUs (Intel Xeon).", "r²SCAN relaxation in a fixed cell, 2 runs (25 k-points): 32 s (71 atoms, 5 steps) and 78 s (72 atoms, 4 steps) on 16 vCPUs (AMD EPYC).", "r²SCAN single point, 4 runs (71 atoms): from 25 s (25 k-points) to 2.7 min (6×6×6 k-mesh) on 16 vCPUs (AMD EPYC), summing to 5.8 min.", "r²SCAN single point, 2 runs (3 atoms): 4 s (600 k-points) and 12 s (5,184 k-points) on 4 vCPUs (AMD EPYC).", "Together these used 2.2 vCPU-hours.", "Its runs, timed or not, include those on the perfect crystal, but not any shared ones behind its element's energy."]}}